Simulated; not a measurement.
{"formula": "Ca3Au7Ga4", "space_group": "C2/m", "property": "plasma frequency and Fermi velocity", "method": {"name": "r²SCAN", "program": "The DFT code and BoltzTraP2 26.3.1", "known_error": "In our tests on 28 metals, its plasma frequencies missed the measured ones by 13% in the median and were mostly too high, most of all in the magnets Fe and FeSn, at 1.7 and 2.6 times the measured."}, "notes": ["BoltzTraP2 interpolated the bands from 4591 irreducible k-points. The sums over the Fermi surface are at 300 K, without spin–orbit coupling. The plasma frequency is Drude's, unscreened. All electrons are taken to have one mean free path λ, which isn't calculated. Correlations that make electrons heavier are left out."], "values": {"plasma_frequency_eV": 4.28, "rms_fermi_velocity_1e5_m_per_s": 6.27, "resistivity_times_mean_free_path_1e-16_ohm_m2": 18.0, "lowest_plasma_frequency_eV": 3.9, "highest_plasma_frequency_eV": 4.86, "resistivity_times_mean_free_path_along_best_axis_1e-16_ohm_m2": 14.4, "resistivity_times_mean_free_path_along_worst_axis_1e-16_ohm_m2": 21.7}, "structure": {"cell": {"a": 16.359, "b": 4.403, "c": 9.394, "beta": 124.62}, "sites": [["Ca", "2a", 0, 0, 0], ["Ca", "4i", 0.3201, 0, 0.315], ["Au", "2c", 0, 0, 0.5], ["Au", "4i", 0.1352, 0, 0.8705], ["Au", "4i", 0.3152, 0, 0.6848], ["Au", "4i", 0.4979, 0, 0.7273], ["Ga", "4i", 0.128, 0, 0.4085], ["Ga", "4i", 0.3227, 0, 0.9633]], "relaxed_in": "r²SCAN", "starting_structure": "a calculated one from the Alexandria database"}, "ground_state": {"method": "r²SCAN", "program": "dft", "energy_above_hull_meV_per_atom": 12, "magnetic_order": "none"}, "notes_on_the_results": {"notes": ["The plasma frequency is 4.86 eV along b, 4.01 at 9° from a and 3.90 at 9° from the normal to the ab plane, with a root mean square of 4.28. On their own k-mesh, these sums have 0.35 states per eV and atom at the Fermi level.", "The resistivity times λ is 14.4 × 10⁻¹⁶ Ω m² along b, 19.7 at 5° from a and 21.7 at 5° from the normal to the ab plane, with a harmonic mean of 18.0."]}, "run_times": {"this_property": ["r²SCAN single point with band energies, 15 runs (14 atoms, 189 k-points): from 19 s (bands at 85 k-points) to 53 s (bands at 765 k-points) on 16 vCPUs (AMD EPYC), summing to 10 min.", "BoltzTraP2, band interpolation and Boltzmann transport, 4 runs (14 atoms, 9 bands): from 5 s (85 irreducible k-points) to 17 s (1,566 irreducible k-points) on 4 vCPUs (AMD EPYC), summing to 37 s.", "BoltzTraP2, band interpolation and Boltzmann transport (14 atoms, 9 bands, 4,591 irreducible k-points): 62 s on 32 vCPUs (AMD EPYC).", "Together these used 3.3 vCPU-hours."]}}